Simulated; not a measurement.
{"formula": "Ca3Si3O8(OH)2", "space_group": "P-1", "property": "band gap", "method": {"name": "HSE06, without phonons or spin–orbit coupling, but for the values that name the coupling", "program": "dft"}, "notes": ["Coordinates of k are in the reciprocal axes of the conventional cell."], "structure": {"cell": {"a": 6.805, "b": 6.953, "c": 9.473, "alpha": 95.74, "beta": 108.68, "gamma": 95}, "sites": [["Ca", "2i", 0.1825, 0.2792, 0.3446], ["Ca", "2i", 0.2427, 0.096, 0.6801], ["Ca", "2i", 0.2676, 0.847, 0.0082], ["H", "2i", 0.0211, 0.4006, 0.6538], ["H", "2i", 0.0862, 0.4694, 0.8796], ["Si", "2i", 0.2705, 0.8023, 0.3759], ["Si", "2i", 0.2762, 0.304, 0.0489], ["Si", "2i", 0.3289, 0.6239, 0.661], ["O", "2i", 0.089, 0.1919, 0.0884], ["O", "2i", 0.0899, 0.6079, 0.2947], ["O", "2i", 0.1477, 0.9748, 0.4193], ["O", "2i", 0.1972, 0.7697, 0.7254], ["O", "2i", 0.2061, 0.4079, 0.5926], ["O", "2i", 0.2118, 0.5008, 0.9693], ["O", "2i", 0.3661, 0.1594, 0.9481], ["O", "2i", 0.4015, 0.8559, 0.2706], ["O", "2i", 0.4136, 0.7212, 0.5323], ["O", "2i", 0.4466, 0.3949, 0.2136]], "relaxed_in": "r²SCAN", "starting_structure": "a measured one from the Crystallography Open Database"}, "values": {"band_gap_eV": 6.63, "gap_type": "indirect", "valence_top_at": "zone-boundary point k = (0, 0.5, 0)", "conduction_bottom_at": "Γ", "least_direct_gap_eV": 6.76, "least_direct_gap_at": "Γ", "band_gap_with_spin_orbit_eV": 6.63}, "ground_state": {"method": "r²SCAN", "program": "dft", "energy_above_hull_meV_per_atom": 0, "band_gap_eV": 5.53, "magnetic_order": "none"}, "notes_on_the_results": {"notes": ["Spin–orbit coupling doesn't change the gap in r²SCAN on this structure, and so is taken not to change HSE06's."], "on_the_method": {"known_error": "In our tests on 19 crystals other than halides to which it gave over 6 eV, HSE06 missed the measured gap, mostly an edge of absorption, by 0.65 eV on average, and was usually too narrow."}}, "run_times": {"this_property": ["HSE06 single point with band energies (36 atoms, 12 k-points, bands at 6 k-points): 32 s on 16 vCPUs (AMD EPYC).", "r²SCAN+SOC single point with band energies (36 atoms, 24 k-points, with a search for the band edges over many further k-points): 38 s on 16 vCPUs (AMD EPYC).", "Together these used 19 vCPU-minutes.", "Of these, the runs added for a study of the band edges with spin–orbit coupling (methods run: r²SCAN+SOC) used 10 vCPU-minutes.", "A calculation may also rest on runs that weren't added for it."]}}